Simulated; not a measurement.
{"property": "adsorption energy", "adsorbate": "HexSH", "adsorbate_name": "hexanethiol", "adsorbate_formula": "C6H14S", "surface": "Ru(0001), with a quarter layer of O in hcp hollows (2×2)", "series": ["Adsorption of H2S and the thiols, RSH, on Ru(0001), with a quarter layer of O in hcp hollows (2×2), changing the group R", "Adsorption of HexSH on metals with adsorbed O, changing the metal, with its usual cover of O", "Adsorption of HexSH on the metals, nitrides and oxides that meet in selective deposition, changing the surface", "Adsorption of HexSH on Ru(0001), changing how the surface is ended"], "definition": "The energy of the slab with one adsorbate, less those of the relaxed clean slab and the free adsorbate, so that a negative one means binding. It has no zero-point, thermal or spin–orbit term.", "method": "Plane-wave PAW DFT, with a dipole correction and Gaussian smearing of 0.2 eV, extrapolated to none. r²SCAN+rVV10 relaxed the slabs at a cutoff of 570 eV with a shifted 2×2 mesh, and their energies are single points with a shifted 3×3 mesh. rev-vdW-DF2 and vdW-DF2 each relaxed the lowest structure and its references again, with no search of its own (so a looser form may be lower in it) and with the slab scaled to its own lattice, at 510 eV (570 for vdW-DF2). The free adsorbate is in a box, at Γ with 0.01 eV of smearing, relaxed from a conformer that the learned potential OrbMol chose. The DFT code's cutoffs are the middle of a smooth edge, and its single points have its search for lower electronic states. The slab's runs have no spin.", "slab": "The slab was cut from the bulk crystal, with 4 atomic layers. The lowest 2 are held at the bulk's places. Its cell has 64 Ru and 4 O, and one adsorbate on one side, which is 0.99 per nm².", "search": "The learned potential PET-MAD with D3 and another learned potential proposed poses from 240 starts and 48 further moves. DFT took a few steps in 10 trials, and went on to relax 3. The search was for the whole molecule, and didn't look for its reactions, whose products may lie much lower. Starts were put in contact, so a barrier may lie between the gas and a structure here.", "known_errors": "This sort of face wasn't checked against measurements. On others r²SCAN+rVV10 mostly bound small adsorbates too strongly, with mean errors of 23% for atoms, radicals and CO on bare metals, 31% for other molecules there and 41% on bare conducting compounds. Against the RPA on its own structures, on Cu, Ru, Mo and TiN, r²SCAN+rVV10 bound molecules more strongly by 0.42 eV on average (44%, in 38 cases), and atoms and radicals by 0.45 eV (12%, in 17). rev-vdW-DF2 did so by 21% and 13%. In 70 random cases, two searches that were at least as thorough as this one differed by over 0.05 eV in five (by up to 1.2 eV, or about 50%), and in a sixth only one of them found a minimum with the molecule whole. So a lower structure is missed in a few per cent or more. In 25 cases, 1.3 to 2 times the area moved the energy by 0.02 eV on average (1%), and 0.19 at most. On ten metallic faces two more held layers moved CO's and O's energies by 0.06 eV on average (2%), and by 0.13 at most.", "adsorption_energy_eV": {"r²SCAN+rVV10": -2.22, "rev-vdW-DF2": -1.93, "vdW-DF2": -1.42}, "agreement": "The 3 functionals agree on the sign. They span 0.80 eV, or 36% of r²SCAN+rVV10's value.", "log10_of_the_desorption_rate_per_s": {"about": "Only an estimate, which takes the binding energy for the barrier. Its prefactor of 1e16 per second is assumed, and could be off by two or three powers of ten. Each 0.1 eV of error in the energy is about another, and r²SCAN+rVV10 mostly binds too strongly, so the true rate is probably higher, and may lie outside the range. A reaction may come first.", "150 °C": {"r²SCAN+rVV10": -10, "range_over_the_functionals": [-10, -1]}, "300 °C": {"r²SCAN+rVV10": -4, "range_over_the_functionals": [-4, 4]}}, "in_r²SCAN+rVV10": {"geometry": {"about": "A bond here is a distance within 0.4 Å of the sum of two covalent radii, or 0.3 Å with H.", "binding": "Its S is bonded to 1 Ru of the surface; 1 of its H is bonded to 1 Ru of the surface. It donates 1 hydrogen bond.", "bonds_to_the_surface": {"adsorbate S (which had bonds to 1 C and 1 H) to surface Ru": {"ang": [2.4], "bond_index_ICOBI": [0.43]}, "adsorbate H (which had bonds to 1 C) to surface Ru": {"ang": [2.04], "bond_index_ICOBI": [0.06]}}, "hydrogen_bonds_ang": [{"adsorbate S–H···O": 2.21}], "height_of_its_lowest_S_over_the_outermost_O_ang": 1.21, "its_most_changed_bonds_free_and_adsorbed_ang": {"C–H": [[1.092, 1.122], [1.091, 1.089], [1.096, 1.098], [1.094, 1.096]], "S–C": [[1.823, 1.834]]}, "angles_free_and_adsorbed_deg": {"at its bonded S": [[96.6], [95.4]]}, "largest_move_in_the_slab_but_for_H_ang": {"Ru": 0.07}, "shortest_distance_to_its_periodic_images_ang": 4.28}, "parts_of_the_energy_eV": {"straining_the_slab": 0.06, "straining_the_adsorbate": 0.09, "between_its_periodic_images_without_the_slab": -0.01, "joining_the_two_in_those_shapes": -2.36}, "rVV10's_term_within_the_whole_eV": -0.76, "bader_charges_e": {"net_on_the_adsorbate's_atoms": 0.17, "at_its_closest_bonds_before_and_after": {"adsorbate S (which had bonds to 1 C and 1 H)": [0.0, 0.01], "adsorbate H (which had bonds to 1 C)": [-0.02, -0.08], "surface Ru": [-0.01, 0.05]}}, "dipole_of_the_free_adsorbate_debye": 1.62, "work_function_clean_and_covered_eV": [5.29, 4.0], "d_band_centre_of_the_clean_site_from_the_fermi_level_eV": {"Ru": -1.64}, "other_relaxed_structures": [{"binding": "Its S is bonded to 1 Ru of the surface. It donates 1 hydrogen bond.", "closest_bonds": ["adsorbate S (which had bonds to 1 C and 1 H) to surface Ru, 2.39 Å"], "energy_from_the_same_zero_eV": -2.22}, {"binding": "Its S is bonded to 1 Ru of the surface.", "closest_bonds": ["adsorbate S (which had bonds to 1 C and 1 H) to surface Ru, 2.40 Å"], "energy_from_the_same_zero_eV": -2.15}], "structure": {"about": "In Å, from the slab's nearest atom, with z along the outward normal.", "cell_ang": [[10.788, 0.0, 0.0], [-5.394, 9.343, 0.0], [0.0, 0.0, 31.0]], "adsorbate": ["C -0.18 0.18 2.98", "C 0.85 -0.48 3.89", "C 0.65 -1.99 3.96", "C 1.71 -2.70 4.80", "C 1.57 -4.23 4.80", "C 1.47 -4.87 3.43", "S 2.97 -4.59 2.42", "H 0.00 1.24 2.83", "H -1.20 0.03 3.32", "H -0.13 -0.36 2.00", "H 0.78 -0.04 4.89", "H 1.85 -0.27 3.52", "H -0.35 -2.22 4.35", "H 0.67 -2.37 2.93", "H 1.66 -2.35 5.83", "H 2.70 -2.41 4.44", "H 0.66 -4.50 5.34", "H 2.41 -4.67 5.36", "H 1.37 -5.96 3.50", "H 0.61 -4.50 2.87", "H 3.00 -3.26 2.60"], "nearest_atoms_of_the_slab": ["Ru 0.00 0.00 0.00", "O 2.71 -1.56 1.22", "Ru 2.69 -4.67 0.04", "O 0.02 3.10 1.20", "O -0.01 -6.25 1.21", "Ru -0.01 -4.59 0.07", "Ru 4.14 -2.37 0.06", "O -2.68 -1.57 1.21", "Ru 1.28 -2.38 0.06", "Ru -1.27 -2.40 0.07", "Ru -2.70 0.08 0.07", "Ru -1.42 2.28 0.06", "Ru 1.44 2.28 0.06", "Ru 5.41 -4.59 0.07", "Ru 2.71 0.08 0.07", "Ru 1.43 -7.07 0.07"]}}, "as_the_other_functionals_relaxed_it": {"rev-vdW-DF2": {"lattice_longer_by_percent": 0.5, "binding": "Its S is bonded to 1 Ru of the surface. It donates 1 hydrogen bond.", "bond_from_its_S_to_Ru_ang": 2.41}, "vdW-DF2": {"lattice_longer_by_percent": 3.6, "binding": "Its S is bonded to 1 Ru of the surface.", "bond_from_its_S_to_Ru_ang": 2.55}}, "orbital_levels_from_the_vacuum_eV": {"about": "An empty level within 1.2 eV of the vacuum is left out.", "r²SCAN+rVV10": {"free_adsorbate": {"highest_filled": -5.74}}}, "runs_below": "They are those on the slab with its adsorbate, and any that ran out of memory. The references' had like inputs, and are left out with their warnings. The first steps were stopped after six on purpose, which the DFT code can call a failure.", "run_times": ["run in the DFT code that needed more memory: 40 s on 8 vCPUs (AMD EPYC).", "relaxations with a learned potential, and not DFT (89 atoms): 39 s on one shared H100.", "search for poses with the learned potential PET-MAD-S 1.6.0 and D3 (89 atoms): 1,151 s on 16 vCPUs (AMD EPYC).", "r²SCAN+rVV10 first steps from several poses in the DFT code, 3 runs (89 atoms): 794 to 1,264 s each on 8 vCPUs (AMD EPYC).", "r²SCAN+rVV10 relaxation, 2 runs (89 atoms): 115 to 138 s each on 8 vCPUs (AMD EPYC).", "r²SCAN+rVV10 single point, 3 runs (89 atoms): 447 to 822 s each on 8 vCPUs (AMD EPYC).", "rev-vdW-DF2 relaxation (89 atoms): 281 s on 8 vCPUs (AMD EPYC).", "rev-vdW-DF2 single point (89 atoms): 151 s on 8 vCPUs (AMD EPYC).", "vdW-DF2 relaxation (89 atoms): 986 s on 8 vCPUs (AMD EPYC).", "vdW-DF2 single point (89 atoms): 89 s on 16 vCPUs (Intel Xeon)."]}